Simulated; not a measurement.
{"formula": "Ti5Sn3N", "space_group": "P6_3/mcm", "property": "relaxed structure and formation energy", "method": {"name": "r²SCAN", "program": "dft", "known_error": "On alloys and other crystals with few anions or none in our tests, it missed measured formation enthalpies by 0.05 eV per atom and volumes by 1.5% on average. Its competing phases and elements may have used any of our builds. Put on one zero, their energies agreed within 0.13 meV per atom in nine of ten, but about one magnetic run in fifty ended in another state."}, "notes": ["A learned potential took the relaxation's first steps, and DFT finished it. No distortion of lower symmetry was looked for, except any that an order of spins or orbitals brings, so the crystal may be unstable against one.", "The values with spin–orbit coupling rest on a further run, with no atom moved. All the others leave it out.", "The hull is built from a list of measured and predicted phases of these elements, in the same method. Most of those were relaxed by a learned potential and then loosely by DFT, which in a few left the potential's cell as it was.", "In our tests the cohesive energies of 22 transition metals missed by 0.4 eV per atom on average, and a compound carries its elements' errors in proportion.", "The states at the Fermi level are averaged over about 0.1 eV.", "A label such as Ti1 counts that element's sites, in the structure's order.", "The formation energy is relative to ω-Ti (lower in r²SCAN than its usual form), grey Sn and N₂ molecules.", "Our list of phases has no other structure of this formula, so none was compared.", "This is the lowest state found from eight collinear starts."], "caution": "Some of these results are doubtful; see the notes after them.", "structure": {"cell": {"a": 8.016, "c": 5.411}, "sites": [["Ti", "4d", "1/3", "2/3", 0], ["Ti", "6g", 0.2103, 0, 0.25], ["Sn", "6g", 0.5946, 0, 0.25], ["N", "2b", 0, 0, 0]], "relaxed_in": "r²SCAN", "before_relaxation": {"source": "a guess, made by putting other elements into a known structure and scaling its cell", "space_group": "P6_3/mcm", "cell": {"a": 7.944, "c": 5.43}, "sites": [["Ti", "4d", "1/3", "2/3", 0], ["Ti", "6g", 0.2209, 0, 0.25], ["Sn", "6g", 0.5946, 0, 0.25], ["N", "2b", 0, 0, 0]]}}, "values": {"formation_energy_eV_per_atom": -0.738, "energy_above_hull_meV_per_atom": 23, "cohesive_energy_eV_per_atom": 4.96, "band_gap_eV": 0.0, "states_at_fermi_level_per_eV_per_atom": 0.7, "unenhanced_sommerfeld_coefficient_mJ_per_K2_per_mol_of_atoms": 1.64, "density_g_per_cm3": 6.72, "volume_Å3_per_atom": 16.73, "magnetic_order": "none", "kind_of_order_is_decided_in_this_method": false, "formation_energy_with_spin_orbit_eV_per_atom": -0.739, "band_gap_with_spin_orbit_eV": 0.0, "states_at_fermi_level_with_spin_orbit_per_eV_per_atom": 0.7, "dimensions_of_bonding": 3, "is_polar": false, "nearest_neighbours_Å": {"Ti–N": 2.16, "Ti–Ti": 2.71, "Ti–Sn": 2.79}, "neighbours": {"Ti1": "2 Ti at 2.71 Å and 6 Sn at 2.79 Å", "Ti2": "2 N at 2.16 Å (77° apart), 5 Sn (2 at 2.81, 1 at 3.08 and 2 at 3.13 Å) and 6 Ti (2 at 2.92 and 4 at 3.19 Å)", "Sn": "9 Ti at 2.79 to 3.13 Å and 2 Sn at 3.10 Å", "N": "6 Ti at 2.16 Å [NTi₆ octahedron, angles 85 to 95°]"}, "lowest_mixture_of_other_formulas": [{"formula": "Ti3SnN", "space_group": "Cmcm", "share_of_atoms": 0.556, "formation_energy_eV_per_atom": -1.076, "structure_is_from": "OQMD"}, {"formula": "Ti6Sn5", "space_group": "P6_3/mmc", "share_of_atoms": 0.306, "formation_energy_eV_per_atom": -0.397, "structure_is_from": "the Materials Project"}, {"formula": "Ti2Sn3", "space_group": "Cmce", "share_of_atoms": 0.139, "formation_energy_eV_per_atom": -0.303, "structure_is_from": "the Materials Project"}], "energy_above_that_mixture_meV_per_atom": 23}, "notes_on_the_results": {"notes": ["The relaxed crystal is itself among the listed phases, one built by analogy with a form of Zr₅Sn₃N.", "The magnetic order is undecided, since the lowest states are too close to rank with confidence. One of them has a net moment of 0.3 μB per formula unit, and the values are for another."]}, "run_times": {"relaxation_and_ground_state": ["The learned potential PET-MAD, first guess at the structure, which DFT may not use (18 atoms): 14 s on 4 vCPUs (AMD EPYC).", "r²SCAN single point, 5 runs (18 atoms): from 22 s (175 k-points, light settings) to 70 s (45 k-points, spin-polarised) on 4 vCPUs (Intel Xeon), summing to 3.1 min.", "r²SCAN single point, 8 runs (spin-polarised, light settings): from 15 s (18 atoms, 175 k-points) to 77 s (36 atoms, 126 k-points) on 16 vCPUs, summing to 4.6 min.", "r²SCAN relaxation (18 atoms, 175 k-points, 5 steps): 8 s on 16 vCPUs (AMD EPYC).", "r²SCAN single point with band energies (18 atoms, 200 k-points, bands at 78 k-points): 17 s on 16 vCPUs (Intel Xeon).", "r²SCAN single point with density of states (18 atoms, 96 k-points, 768-point k-mesh for the density of states): 18 s on 16 vCPUs (Intel Xeon).", "r²SCAN+SOC single point with density of states (18 atoms, 96 k-points, 768-point k-mesh for the density of states): 72 s on 16 vCPUs (AMD EPYC).", "Together these used 2.0 vCPU-hours."]}}